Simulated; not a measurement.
{"formula": "Y2O3", "space_group": "Ia-3", "property": "spin–orbit splittings at the band edges", "method": {"name": "r²SCAN with spin–orbit coupling", "program": "our DFT code", "known_error": "In our tests on 11 semiconductors with no atom heavier than tellurium, r²SCAN's split-off energies were typically 5% under the measured ones (in Carrier and Wei, arXiv:cond-mat/0403409), while its gaps are usually too narrow, and its spin splittings have had only one test against measurement (Sakano et al., arXiv:1205.3005)."}, "notes": ["The bands, and so the gap, were made self-consistent with spin–orbit coupling, with no atom moved.", "The crystal has an inversion, which with time reversal keeps every level twofold, so no band's spins are split.", "Coordinates of k are in the reciprocal axes of the conventional cell.", "The remaining notes are on the crystal's structure and ground state.", "The gap in r²SCAN is typically 20 to 30% too narrow, by our tests."], "caution": "The crystal's structure or ground state is in some doubt; see the notes after the results.", "values": {"r²SCAN_gap_without_the_coupling_eV": 4.67, "r²SCAN_gap_with_the_coupling_eV": 4.67, "valence_top_at": "near k = (0.5, 0, 0)", "conduction_bottom_at": "Γ", "valence_spin_splitting_meV": 0, "valence_spin_splitting_coefficient_α_eV_Å": 0, "conduction_spin_splitting_meV": 0, "conduction_spin_splitting_coefficient_α_eV_Å": 0}, "measured": ["Measured: band gap 5.6 eV (cubic).", "Measured: band gap 5.6 eV (approximate value).", "Measured: band gap 5.6 eV (approximate)."], "structure": {"cell": {"a": 10.61}, "sites": [["Y", "8a", 0, 0, 0], ["Y", "24d", 0.2825, 0, 0.25], ["O", "48e", 0.0983, 0.1408, 0.6299]], "relaxed_in": "r²SCAN", "starting_structure": "a measured one from the Crystallography Open Database"}, "ground_state": {"method": "r²SCAN", "program": "our DFT code", "energy_above_hull_meV_per_atom": 0, "magnetic_order": "none"}, "notes_on_the_results": {"notes": ["Without the coupling, neither edge is a threefold level that lies clear of the other bands, so no split-off energy is given.", "The remaining notes are on the crystal's structure and ground state.", "Only estimates put some other structures of this formula higher, so one may still be lower. They rest partly on a stored DFT result in ABINIT's r²SCAN, shifted by a fit to the scale of our DFT code's r²SCAN, and partly on structures that a learned potential relaxed, and DFT didn't."]}, "run_times": {"this_property": ["Our DFT code, r²SCAN+SOC single point with band energies (40 atoms, 3×3×3 k-mesh, with a search for the band edges): 24 min on 16 vCPUs (Intel Xeon)."]}}